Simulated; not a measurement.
{"film": "NbSi2", "face": "NbSi₂(10-12)", "precursor": "NbH3Cp2", "co_reactants": ["Si2Cl6", "H2"], "abbreviations": {"CpH": "cyclopentadiene, C5H6", "Cp": "cyclopentadienyl, C5H5"}, "about": "A calculated cycle of thermal atomic layer deposition (ALD), in growth on one face of the film itself, so it says nothing of nucleation on another material. Its values are calculated, and use a measurement only where they say so. The precursor and the process may never have been tried, and volatility wasn't calculated. * marks an adsorbed species, (g) a gas and (s) a solid. Formulas show which atoms are joined, and no multiple bonds.", "caveat": "In rev-vdW-DF2's tests of this slab with Cl, CO and an adatom, a finer k-mesh than the energies' moved an energy of adsorption by up to 0.006 eV (0.5%), a wider cell (where the site was the same) by 0.01 eV (1.0%), and more held layers by 0.03 eV (2.5%), where the percentages are of those energies' mean size.", "series": ["Thermal ALD on NbSi₂(10-12) with Si2Cl6 and then H2, in which the metal's precursor changes", "Thermal ALD on NbSi₂(10-12) from NbH3Cp2, in which the co-reactant changes", "Thermal ALD from NbH3Cp2 and Si2Cl6 and then H2, in which the film or its face changes"], "conditions": "NbH3Cp2 at 10 Pa for 2 s, then Si2Cl6 at 100 Pa for 10 s, then H2 at 100 Pa for 10 s, each followed by 5 s in vacuum.", "method": {"slab": "The slab was cut from the crystal at rev-vdW-DF2's lattice (a = 4.810, c = 6.607 Å), and is 7.6 Å thick, with its lowest 52% of atoms held and Si outermost. In rev-vdW-DF2 it had the lowest surface energy, by only 1 to 3%, of 24 endings of 6 low-index faces that aren't polar, each in its smallest cell, at chemical potentials midway between those of the film's equilibria with its two neighbouring solids.", "dft": "Plane-wave PAW DFT in our DFT code. Each adsorbed fragment and each step was calculated alone on a slab about 11 to 14 Å wide. Learned potentials proposed poses and paths, and rev-vdW-DF2 gave the structures and the adsorbates' harmonic vibrations. r²SCAN+rVV10, optB88-vdW and RPBE are single points on those. optB88-vdW is close kin to rev-vdW-DF2, so their agreement shows little. RPBE has no dispersion, and can leave a molecule unbound on those structures, which acts as a false barrier to its landing, so its kinetics means little for bulky precursors.", "network": "The steps were listed by rule: the loss of each ligand, the scissions of small fragments, chosen transfers of H and of ligands, and the ways to volatile products. A step outside that list may be faster. A metal complex or silane that any of our cycles doses is taken only in the pose in which it lands, even where a step makes it on the face. Some have a form that is lower by 0.2 to about 2 eV, so such a step can be far too slow. A larger ligand breaks down only by the one or two routes that a rough search with the learned potential PET-MAD found easiest, and takes H in one order. That choice matters: for one Ru precursor, adding other cycles' carbon fragments cut the growth 7 to 600 times, and the precursor's own deposition thousands of times.", "rates": "Harmonic transition-state theory, on the adsorbates' own modes less a saddle's lowest, with those under 50 cm⁻¹ raised to that, and ideal gases with their full entropy. There's no tunnelling, and equivalent paths count once. Diffusion and a molecule's landing in its adsorbed state are assumed to have no barrier. An atom joins or leaves a solid, with no barrier, as a bare adatom. On a flat face a lone one usually lies well above the solid, so the last ligand may leave more easily at a real step or island. A metal atom can also do so with one of the face's O, as at a kink, and in a further run with one halogen. Either can give etching, which may or may not be real. Where DFT's layers of a compound film's own elements, or of Al or Zn, gather into islands, atoms also pass straight between those and the solids, which can speed etching as well as growth, though a step's values are a lone adatom's. Other atoms first have to leave theirs.", "simulation": "Our own mean-field rate equations, with 15 sites a nm² and nothing fitted to measurements, ran from the clean face for up to 100 cycles. Residues can go on building up for thousands, so even a growth that isn't marked as still changing may later fall, or stop. By-products never return, one with a metal, Si or B but no C or H leaves no faster than its vapour pressure in that functional allows (where it isn't also a reactant, and the calculated solids and 100 Pa of O2 can make it up; RPBE's is often many powers of ten above the others', and can give false etching), and the face keeps its structure. In a cycle, residues stay on top and block the face, and a solid that their chemical potentials favour is only noted. The precursor was also run by itself, on the steps that all its cycles on this face share, and once more with its metal's carbides, nitrides, oxides and phosphides free to grow and one atomic layer of the film within reach. Any carbon of its own can also become graphite, with no barrier, in a third such run, and in no other. In those three its own O, and its N except on a nitride, are crowded as its other fragments are. No other solid has a surface of its own, so the model can miss the growth of an oxide that ends a real window. The cycles ended sooner only where they repeated exactly, or were very slow to integrate. Any others are marked as still changing if their deposit varied by over 5% plus 0.005 atoms a nm² in the last 30, unless they swing. A swing's mean can depend on the time steps. The metal and each calculated compound of the film's two elements can grow, with no barrier to nucleation or to mixing, though a bare metal atom reaches a compound only through its pure solid, and one atomic layer of the earlier film can react in each cycle, or in the whole of a reactant's run by itself. Many windows rest on that depth. Si or B that nothing takes up stays adsorbed, so its dose limits itself by assumption. Bare foreign adatoms that are under 1e-20 a site name no solid, unless the face also holds islands of them, or bare carbon chains.", "crowding": "A fragment's binding weakens as in DFT's layers of it, or of one with the same two or more atoms other than H, and steeply beyond the densest, which a small cell can make too sharp for a large ligand. Any other, and NH3, is raised by the layer's spreading pressure times its van der Waals footprint, and if it's volatile by at most its binding. Any attraction in DFT's layers is left out, unless single atoms gather into islands. A gas with a calculated vapour pressure counts as volatile above 1e-4 Pa, a sharp switch that can itself start or stop the growth. Only this cycle's own layers lend their curves, so another cycle on this face may crowd the same fragment differently. A molecule that may lie on top of the layer takes almost no room, so one that evaporates slowly can pile up past a layer. A metal complex's saddle is raised as its reactants are, and any other by the mean of its two sides. There are no hydrogen bonds between unlike species, so NH3 and H2O are hindered too much. In 5678 of our rev-vdW-DF2 calculations of a fragment or a saddle in a layer of another, made after this rule was chosen, the mean rise was 0.52 eV, and 0.80 eV by this rule, whose mean error was 0.50 eV (77% of the rises' mean size). 40% of those layers were of O, CO, Cl or F, and 75% on pure metals. A full layer can jam, since a step's products need their whole size in it, which can give a false lack of growth. Growth can be very sensitive to those sizes: making one residue 7% smaller cut one cycle's a hundredfold, and giving fragments that differ only in H their own sizes, in place of one, moved some onsets by over 200 K, in several functionals alike. The model also assumes that H crowds only H, that bare metal atoms crowd only each other, that a co-reactant's own O, N, halogen, Si, B, Al or Zn species crowd only each other (but for O beside a halide or oxide precursor), and that all the rest crowd each other. In DFT's layers those groups do crowd each other. The assumption stands in for a real layer's defects and for reactions on top of it, so the groups' amounts can add up to more than a real face holds. One further run has a single group. Where a layer was calculated in two cells, and its lone fragment binds more strongly in the wider one than in the narrower, that gain is left out, as is any smaller repulsion."}, "checks_against_measurements": ["This model missed our pass mark against published processes (70% of each outcome right, and temperatures within 50 K, better than guessing their median and 75% in order). So did an earlier version, whose cases guided its changes. It ran at its own doses, on flat faces, and is fitted to no case, but wasn't built blind to any. Growth counted, self-limited or not, at any temperature that the paper tried, unless one foreign solid stayed favoured. The figures are rev-vdW-DF2's. Its new cases are too few for a pass. Of 6 processes that grew the metal, it grew it in 3, but all of those are just old cases with one more dose. In 6 that grew an oxide or a nitride, it grew no metal, but nothing else either. For 7 precursors, its temperatures of decomposition were a mean 219 K from the published ones (42% of the absolute temperature; +162 K with its sign), or 120 K (23%; +40 K) if their carbon can become graphite, against 85 K for guessing their median. Many of the published ones are only upper bounds, and one is disputed. On the old cases, which are no test of the changes, it grew the metal in 19 of the 24 that did (RPBE in 4, and rev-vdW-DF2 in 2 if every adsorbate crowds every other), and wrongly in 3 of the 11 that didn't. It was off by 78 K (16%; +58 K) in 18 lowest reported temperatures of growth, against 47 K for guessing, and by 267 K (50%; +255 K) in 8 of decomposition, or 126 K (24%; +37 K) with graphite, against 86 K. Temperatures outside 50 to 650 °C count as those ends, and without graphite 9 of the 15 precursors didn't decompose below 650 °C. Most of the processes that grew the metal burn the ligands of Ru, Rh or Ir, and none confirms the model's growth from a chloride, or of a silicide or an aluminide.", "Against the tabulated enthalpies of 26 whole reactions of 12 precursors (halides, carbonyls and RuO₄), for each molecule of precursor, the mean absolute error was 1.57 eV (47% of the mean size) in rev-vdW-DF2, 1.59 (47%) in r²SCAN+rVV10, 1.94 (57%) in optB88-vdW and 1.76 (52%) in RPBE. Every one was too far uphill in every method, so the methods' spread doesn't show this error. VASP repeated three of them in all but RPBE, and was a further 0.05 to 0.36 eV uphill (2% to 13% of the error). In rev-vdW-DF2, 93 differences between them of over 0.3 eV (5.1 on average) were 15% off, and 95% had the right sign. So rev-vdW-DF2 missed our pass mark (0.5 eV and 15%). For 3 that burn two precursors' ligands, the mean absolute error was 5.53 eV (8.9% of the mean size) in rev-vdW-DF2, 4.46 (7.1%) in r²SCAN+rVV10, 5.67 (9.1%) in optB88-vdW and 4.88 (7.8%) in RPBE. So rev-vdW-DF2 missed our pass mark (the same).", "Against 15 barriers of small molecules on Ru, Rh, Ir and NiAl, derived from measurements (three are those of functionals that match molecular beams, one of them RPBE), the mean absolute error was 0.41 eV (46% of the mean size) in rev-vdW-DF2, 0.50 (55%) in r²SCAN+rVV10, 0.35 (39%) in optB88-vdW and 0.16 (18%) in RPBE. On average rev-vdW-DF2 put the 7 from the gas 0.56 eV (77%) too low, the 5 splittings on the surface 0.29 eV (31%) too low and the 3 recombinations 0.28 eV (22%) too high. In rev-vdW-DF2, 29 differences between them of over 0.2 eV (0.87 on average) were 58% off, and 86% had the right sign. So rev-vdW-DF2 missed our pass mark (0.2 eV and 25%, with differences under 50% off and 85% right in sign). RPBE met it. Trends between faces are barely tested. No measured case had a halogen, a precursor or a large ligand, or was on Mo or a silicide.", "Against 9 binding energies of H, O and small molecules on Ru, Rh and Ir, derived from measurements, the mean absolute error was 0.33 eV (29% of the mean size) in rev-vdW-DF2, 0.49 (43%) in r²SCAN+rVV10, 0.33 (29%) in optB88-vdW and 0.29 (25%) in RPBE. In rev-vdW-DF2, all of them were too strong. RPBE's error is mostly that of NH₃ and two alkanes, which it binds too weakly or not at all. In rev-vdW-DF2, 7 differences between them of over 0.2 eV (0.61 on average) were 25% off, and 100% had the right sign. So rev-vdW-DF2 missed our pass mark (0.2 eV and 25%, with differences under 50% off and 85% right in sign). Trends between faces are barely tested. No measured case had a halogen, a precursor or a large ligand, or was on Mo or a compound."], "this_network": {"fragments": 95, "steps": {"with a saddle": 123, "with no saddle on their lowest proposed path": 2, "with an estimated top": 7, "dropped, since a fragment of theirs falls apart by itself": 1}, "layers": 14}, "how_steps_are_given": "Each functional's list is the reaction energy and the barrier (electronic, in eV), and log10 of the rate constant per second at 200, 300 and 400 °C. All are for the bare face, and count from reactants that lie apart, so crowding changes them. A rate is the constant times each reactant's coverage, and a landing's is for one site at its dose's pressure. The bonds and the prefactor are rev-vdW-DF2's, and the prefactor goes with the electronic barrier at 300 °C. The lists of fastest steps rank only scissions, chosen transfers and desorption, and not additions or most other reverse steps, which may be faster.", "cycle": {"simulation": "rev-vdW-DF2's at 400 °C", "outcome": "no growth of NbSi2, with solid C favoured", "route": "A closed route for one unit of film, which doesn't run at any useful rate. It's pieced together from the commonest steps in any of that simulation's cycles, with a preference for taking up a co-reactant and for ordinary by-products.", "net": {"reaction": "NbH3Cp2(g) + Si2Cl6(g) + 5/2 H2(g) → NbSi2(s) + 2 CpH(g) + 6 HCl(g)", "electronic energy, and free energy at 200, 300 and 400 °C with each gas at 1 bar, in eV": {"rev-vdW-DF2": [3.91, 1.38, 0.85, 0.32], "r²SCAN+rVV10": [4.36, 1.83, 1.3, 0.77], "optB88-vdW": [4.47, 1.94, 1.4, 0.88], "RPBE": [3.19, 0.66, 0.12, -0.4]}, "agreement": "The functionals agree on the sign at 300 °C, where they differ by up to 1.28 eV, or 140% of its mean size.", "by_other_methods": {"about": "Enthalpy at 298 K, partly from measurement. The gases and the solid's free atoms are in each method, in Gaussians, with rev-vdW-DF2's vibrations. The atoms condense by their elements' measured enthalpies of sublimation (CRC Handbook, 2000), and a compound forms from its elements in rev-vdW-DF2. It has no spin–orbit coupling, whose lowering of a heavy atom would put deposition further downhill. No rate or simulation uses it. Against the tabulated enthalpies of 12 reductions of gaseous halides and oxides by H₂, the mean absolute error was 0.46 eV (20% of the mean size) in ωB97M-V, 0.55 (23%) in ωB97M(2) and 0.35 (15%) in CCSD(T). So ωB97M-V missed our pass mark (0.5 eV and 15%). On the 26 reactions by which the slabs' methods were checked, the mean absolute error was 0.72 eV (21% of the mean size) in ωB97M-V, 0.85 (25%) in ωB97M(2) and 0.32 (9.4%) in CCSD(T). On the 3 that burn ligands, the mean absolute error was 1.68 eV (2.7% of the mean size) in ωB97M-V, 1.68 (2.7%) in ωB97M(2) and 0.32 (2.1%) in CCSD(T) (on the 1 that gave a value). No scored case had Rh or Ir.", "enthalpy_at_25_°C_eV": {"CCSD(T)": 3.57, "ωB97M-V": 3.5, "ωB97M(2)": 3.79}}}, "doses": [{"dose": "NbH3Cp2", "sum": "NbH3Cp2(g) + 2 Si* → NbSi2(s) + 2 CpH(g) + 1/2 H2(g)", "steps": [{"step": "NbH3Cp2(g) → NbH3Cp2*", "rev-vdW-DF2": [-1.51, 0.0, 3.7, 3.7, 3.7], "r²SCAN+rVV10": [-1.64, 0.0, 3.7, 3.7, 3.7], "optB88-vdW": [-1.54, 0.0, 3.7, 3.7, 3.7], "RPBE": [-0.16, 0.0, 0.2, 0.1, 0.1]}, {"step": "NbH3Cp2* → NbH2Cp2* + H*", "rev-vdW-DF2": [-1.08, 0.28, 10.2, 10.6, 10.8], "r²SCAN+rVV10": [-1.2, 0.25, 10.6, 10.9, 11.1], "optB88-vdW": [-1.03, 0.42, 8.8, 9.4, 9.9], "RPBE": [-0.94, 0.78, 4.9, 6.2, 7.2], "bonds_at_the_saddle": "Nb–H 2.72 Å", "log10_prefactor": 13.1}, {"step": "NbH2Cp2* → NbH2(Cp)* + (Cp)*", "rev-vdW-DF2": [-0.92, 0.7, 5.7, 6.9, 7.8], "r²SCAN+rVV10": [-0.97, 0.67, 6.1, 7.3, 8.1], "optB88-vdW": [-0.84, 0.78, 4.9, 6.3, 7.2], "RPBE": [-0.66, 1.1, 1.5, 3.4, 4.8], "bonds_at_the_saddle": "Nb–C 3.05 Å", "log10_prefactor": 13.1}, {"step": "NbH2(Cp)* → NbH(Cp)* + H*", "rev-vdW-DF2": [-0.22, 0.25, 10.7, 11.2, 11.5], "r²SCAN+rVV10": [-0.32, 0.14, 12.0, 12.2, 12.4], "optB88-vdW": [-0.18, 0.28, 10.4, 10.9, 11.3], "RPBE": [-0.41, 0.07, 12.7, 12.8, 12.8], "bonds_at_the_saddle": "Nb–H 2.45 Å", "log10_prefactor": 13.4}, {"step": "NbH(Cp)* → Nb(Cp)* + H*", "rev-vdW-DF2": [-0.06, 0.54, 8.1, 9.1, 9.7], "r²SCAN+rVV10": [-0.1, 0.59, 7.6, 8.6, 9.3], "optB88-vdW": [-0.03, 0.56, 7.9, 8.8, 9.5], "RPBE": [-0.1, 0.51, 8.4, 9.3, 9.9], "bonds_at_the_saddle": "Nb–H 2.56 Å", "log10_prefactor": 13.8}, {"step": "Nb(Cp)* → Nb(cyclo[CCHCHCHCH])* + H*", "rev-vdW-DF2": [0.16, 1.55, -2.4, 0.1, 2.0], "r²SCAN+rVV10": [0.12, 1.67, -3.8, -1.0, 1.0], "optB88-vdW": [0.2, 1.66, -3.7, -0.9, 1.1], "RPBE": [0.36, 1.77, -4.8, -1.8, 0.3], "bonds_at_the_saddle": "C–H 1.71 Å", "log10_prefactor": 13.8}, {"step": "Nb(cyclo[CCHCHCHCH])* → Nb* + cyclo[CCHCHCHCH]*", "note": "Its top is the highest of several saddles.", "rev-vdW-DF2": [1.46, 2.76, -15.9, -10.8, -7.2], "r²SCAN+rVV10": [1.2, 2.89, -17.2, -11.9, -8.2], "optB88-vdW": [1.45, 2.73, -15.5, -10.5, -7.0], "RPBE": [1.72, 2.91, -17.4, -12.1, -8.3], "bonds_at_the_saddle": "Nb–C 3.70 Å", "log10_prefactor": 13.5}, {"step": "cyclo[CCHCHCHCH]* + H* → (Cp)*", "rev-vdW-DF2": [0.51, 1.48, -0.8, 1.9, 3.8], "r²SCAN+rVV10": [0.63, 1.65, -2.6, 0.4, 2.6], "optB88-vdW": [0.46, 1.45, -0.5, 2.2, 4.0], "RPBE": [0.25, 1.1, 3.2, 5.2, 6.6], "bonds_at_the_saddle": "C–H 1.53 Å", "log10_prefactor": 14.9}, {"step": "(Cp)* + H* → CpH*", "times": "2", "rev-vdW-DF2": [-0.03, 0.97, 2.8, 4.6, 5.8], "r²SCAN+rVV10": [-0.02, 0.99, 2.6, 4.4, 5.7], "optB88-vdW": [-0.03, 0.98, 2.6, 4.4, 5.7], "RPBE": [0.03, 0.9, 3.5, 5.2, 6.3], "bonds_at_the_saddle": "C–H 1.43 Å", "log10_prefactor": 13.1}, {"step": "CpH* → CpH(g)", "times": "2", "rev-vdW-DF2": [1.39, 1.39, 4.2, 6.6, 8.3], "r²SCAN+rVV10": [1.61, 1.61, 1.9, 4.7, 6.7], "optB88-vdW": [1.34, 1.34, 4.7, 7.1, 8.7], "RPBE": [0.25, 0.25, 13.0, 13.1, 13.1], "log10_prefactor": 18.9}, {"step": "2 H* → H2*", "times": "1/2", "note": "Its top is the highest of several saddles.", "rev-vdW-DF2": [0.68, 1.35, -0.7, 1.9, 3.7], "r²SCAN+rVV10": [0.78, 1.51, -2.5, 0.4, 2.5], "optB88-vdW": [0.68, 1.31, -0.3, 2.2, 4.0], "RPBE": [0.61, 1.27, 0.1, 2.6, 4.3], "bonds_at_the_saddle": "H–H 0.77 Å", "log10_prefactor": 13.7}, {"step": "H2* → H2(g)", "times": "1/2", "rev-vdW-DF2": [0.23, 0.23, 13.0, 13.1, 13.1], "r²SCAN+rVV10": [0.3, 0.3, 12.4, 12.8, 13.1], "optB88-vdW": [0.16, 0.16, 13.0, 13.1, 13.1], "RPBE": [0.02, 0.02, 13.0, 13.1, 13.1], "log10_prefactor": 15.1}, {"step": "Nb* → Nb(s)", "reaction_energy_eV": {"rev-vdW-DF2": -0.3, "r²SCAN+rVV10": 0.05, "optB88-vdW": -0.34, "RPBE": -0.16}}, {"step": "1/2 Nb(s) + Si* → 1/2 NbSi2(s)", "times": "2", "reaction_energy_eV": {"rev-vdW-DF2": -0.68, "r²SCAN+rVV10": -0.78, "optB88-vdW": -0.56, "RPBE": -0.66}}]}, {"dose": "Si2Cl6", "sum": "Si2Cl6(g) → 6 Cl* + 2 Si*", "steps": [{"step": "Si2Cl6(g) → Si2Cl6*", "rev-vdW-DF2": [-0.52, 0.0, 4.7, 4.7, 4.4], "r²SCAN+rVV10": [-0.54, 0.0, 4.7, 4.7, 4.5], "optB88-vdW": [-0.67, 0.0, 4.7, 4.7, 4.6], "RPBE": [0.43, 0.43, -4.6, -3.6, -2.8]}, {"step": "Si2Cl6* → 2 SiCl3*", "note": "Its top isn't a converged saddle, but is held where a learned potential's was.", "rev-vdW-DF2": [-1.34, 0.3, 8.9, 9.5, 9.8], "r²SCAN+rVV10": [-1.13, 0.32, 8.7, 9.3, 9.7], "optB88-vdW": [-1.14, 0.35, 8.4, 9.0, 9.5], "RPBE": [-0.58, 0.64, 5.3, 6.5, 7.3], "log10_prefactor": 12.1}, {"step": "SiCl3* → SiCl2* + Cl*", "times": "2", "rev-vdW-DF2": [-0.39, 0.12, 11.2, 11.4, 11.6], "r²SCAN+rVV10": [-0.5, 0.15, 10.9, 11.1, 11.3], "optB88-vdW": [-0.38, 0.15, 10.9, 11.1, 11.3], "RPBE": [-0.44, 0.2, 10.4, 10.8, 11.0], "bonds_at_the_saddle": "Cl–Si 2.42 Å", "log10_prefactor": 12.5}, {"step": "SiCl2* → SiCl* + Cl*", "times": "2", "rev-vdW-DF2": [-0.88, 0.21, 10.2, 10.6, 10.9], "r²SCAN+rVV10": [-0.96, 0.3, 9.2, 9.8, 10.2], "optB88-vdW": [-0.76, 0.31, 9.1, 9.7, 10.1], "RPBE": [-0.69, 0.27, 9.6, 10.1, 10.4], "bonds_at_the_saddle": "Si–Cl 2.34 Å", "log10_prefactor": 12.4}, {"step": "SiCl* → Cl* + Si*", "times": "2", "rev-vdW-DF2": [-0.1, 0.69, 5.3, 6.6, 7.5], "r²SCAN+rVV10": [-0.1, 0.89, 3.1, 4.8, 5.9], "optB88-vdW": [-0.16, 0.71, 5.1, 6.4, 7.3], "RPBE": [0.0, 0.83, 3.8, 5.3, 6.4], "bonds_at_the_saddle": "Si–Cl 2.62 Å", "log10_prefactor": 12.6}]}, {"dose": "H2", "sum": "3 H2(g) + 6 Cl* → 6 HCl(g)", "steps": [{"step": "H2(g) → H2*", "times": "3", "rev-vdW-DF2": [-0.23, 0.0, 5.5, 5.3, 5.2], "r²SCAN+rVV10": [-0.3, 0.0, 5.8, 5.7, 5.7], "optB88-vdW": [-0.16, 0.0, 4.9, 4.8, 4.7], "RPBE": [-0.02, 0.0, 3.3, 3.5, 3.6]}, {"step": "H2* → 2 H*", "times": "3", "note": "Its top is the highest of several saddles.", "rev-vdW-DF2": [-0.68, 0.67, 6.6, 7.8, 8.7], "r²SCAN+rVV10": [-0.78, 0.73, 6.0, 7.3, 8.3], "optB88-vdW": [-0.68, 0.63, 7.0, 8.2, 9.1], "RPBE": [-0.61, 0.65, 6.8, 8.0, 8.9], "bonds_at_the_saddle": "H–H 0.77 Å", "log10_prefactor": 13.7}, {"step": "Cl* + H* → HCl*", "times": "6", "rev-vdW-DF2": [1.67, 1.72, -4.6, -1.4, 0.9], "r²SCAN+rVV10": [1.86, 1.88, -6.3, -2.8, -0.3], "optB88-vdW": [1.62, 1.7, -4.4, -1.2, 1.0], "RPBE": [1.36, 1.48, -2.0, 0.8, 2.7], "bonds_at_the_saddle": "Cl–H 1.36 Å", "log10_prefactor": 13.7}, {"step": "HCl* → HCl(g)", "times": "6", "rev-vdW-DF2": [0.23, 0.23, 11.8, 12.1, 12.3], "r²SCAN+rVV10": [0.23, 0.23, 11.9, 12.1, 12.3], "optB88-vdW": [0.27, 0.27, 11.4, 11.8, 12.0], "RPBE": [-0.02, 0.0, 13.0, 13.1, 13.1], "log10_prefactor": 14.1}]}]}, "competing_reactions": {"fastest_steps_of_each_reactant_and_ligand": {"NbH3Cp2*": [{"step": "NbH3Cp2* → NbH3(cyclo[CCHCHCHCH])(Cp)* + H*", "rev-vdW-DF2": [-0.82, 0.33, 11.1, 11.4, 11.6], "r²SCAN+rVV10": [-0.92, 0.46, 9.6, 10.1, 10.6], "optB88-vdW": [-0.66, 0.48, 9.4, 10.0, 10.4], "RPBE": [-0.31, 0.83, 5.7, 7.0, 7.8], "bonds_at_the_saddle": "C–H 1.44 Å", "log10_prefactor": 14.2}, {"step": "NbH3Cp2* → NbH2Cp2* + H*", "values": "as above"}, {"step": "NbH3Cp2* → NbH3(Cp)* + (Cp)*", "rev-vdW-DF2": [-1.43, 0.37, 8.8, 9.3, 9.7], "r²SCAN+rVV10": [-1.52, 0.46, 7.9, 8.6, 9.1], "optB88-vdW": [-1.28, 0.44, 8.1, 8.8, 9.3], "RPBE": [-1.0, 0.71, 5.1, 6.3, 7.2], "bonds_at_the_saddle": "Nb–C 2.73 Å", "log10_prefactor": 12.6}, {"step": "NbH3Cp2* → NbH3Cp2(g)", "rev-vdW-DF2": [1.51, 1.51, 2.1, 4.8, 6.6], "r²SCAN+rVV10": [1.64, 1.64, 0.6, 3.5, 5.6], "optB88-vdW": [1.54, 1.54, 1.7, 4.4, 6.3], "RPBE": [0.16, 0.16, 13.0, 13.1, 13.1], "log10_prefactor": 18.0}], "Si2Cl6*": [{"step": "Si2Cl6* → Si2Cl6(g)", "rev-vdW-DF2": [0.52, 0.52, 12.1, 12.9, 13.1], "r²SCAN+rVV10": [0.54, 0.54, 11.9, 12.7, 13.1], "optB88-vdW": [0.67, 0.67, 10.5, 11.6, 12.3], "RPBE": [-0.43, 0.0, 13.0, 13.1, 13.1], "log10_prefactor": 17.5}, {"step": "Si2Cl6* → SiCl2SiCl3* + Cl*", "rev-vdW-DF2": [-1.35, 0.29, 9.2, 9.7, 10.1], "r²SCAN+rVV10": [-1.31, 0.4, 7.9, 8.7, 9.2], "optB88-vdW": [-1.23, 0.33, 8.7, 9.3, 9.7], "RPBE": [-0.79, 0.71, 4.7, 6.0, 6.9], "bonds_at_the_saddle": "Si–Cl 2.21 Å", "log10_prefactor": 12.2}, {"step": "Si2Cl6* → 2 SiCl3*", "values": "as above"}], "H2*": [{"step": "H2* → H2(g)", "values": "as above"}, {"step": "H2* → 2 H*", "values": "as above"}], "(Cp)*": [{"step": "(Cp)* → cyclo[CCHCHCHCH]* + H*", "rev-vdW-DF2": [-0.51, 0.97, 4.5, 6.1, 7.2], "r²SCAN+rVV10": [-0.63, 1.01, 4.1, 5.7, 6.9], "optB88-vdW": [-0.46, 0.99, 4.3, 5.9, 7.1], "RPBE": [-0.25, 0.86, 5.7, 7.1, 8.1], "bonds_at_the_saddle": "C–H 1.53 Å", "log10_prefactor": 14.6}, {"step": "(Cp)* → CHCHCHCHCH*", "rev-vdW-DF2": [-0.32, 1.23, 0.1, 2.3, 3.8], "r²SCAN+rVV10": [-0.26, 1.27, -0.3, 1.9, 3.5], "optB88-vdW": [-0.27, 1.32, -0.9, 1.5, 3.1], "RPBE": [0.07, 1.54, -3.2, -0.4, 1.5], "bonds_at_the_saddle": "C–C 2.03 Å", "log10_prefactor": 13.1}]}, "the_precursor_alone": {"about": "One dose and purge of the precursor on the clean face at 400 °C, in rev-vdW-DF2's simulation.", "gases_given_off_less_taken_up_per_nm2": {"H2(g)": 5.9, "NbH3Cp2(g)": -1.9, "C2H2(g)": 0.31, "CpH(g)": 0.015, "SiH4(g)": 0.0076}, "left_on_each_nm2": {"Nb(cyclo[CCHCHCHCH])*": 1.9, "Si*": 1.5, "CHCHCHCC*": 0.96, "CCC*": 0.66, "cyclo[CH(Si)CHCHCHCH]*": 0.27, "cyclo[CCCHCHCH]*": 0.085}, "one_of_its_routes": "NbH3Cp2(g) → Nb(cyclo[CCHCHCHCH])* + CHCHCHCC* + 3 H2(g)", "steps": [{"step": "NbH3Cp2(g) → NbH3Cp2*", "values": "as above"}, {"step": "NbH3Cp2* → NbH3(cyclo[CCHCHCHCH])(Cp)* + H*", "values": "as above"}, {"step": "NbH3(cyclo[CCHCHCHCH])(Cp)* → NbH3(Cp)* + cyclo[CCHCHCHCH]*", "rev-vdW-DF2": [-1.11, 1.2, 1.2, 3.5, 5.1], "r²SCAN+rVV10": [-1.24, 1.38, -0.6, 2.0, 3.8], "optB88-vdW": [-1.07, 1.13, 2.1, 4.2, 5.7], "RPBE": [-0.93, 0.94, 4.1, 5.9, 7.1], "bonds_at_the_saddle": "Nb–C 3.06 Å", "log10_prefactor": 14.1}, {"step": "NbH3(Cp)* → NbH2(Cp)* + H*", "rev-vdW-DF2": [-0.58, 0.31, 10.4, 10.9, 11.3], "r²SCAN+rVV10": [-0.65, 0.33, 10.1, 10.7, 11.1], "optB88-vdW": [-0.59, 0.31, 10.4, 10.9, 11.3], "RPBE": [-0.6, 0.29, 10.5, 11.0, 11.4], "bonds_at_the_saddle": "Nb–H 2.59 Å", "log10_prefactor": 13.6}, {"step": "NbH2(Cp)* → NbH(Cp)* + H*", "values": "as above"}, {"step": "NbH(Cp)* → Nb(Cp)* + H*", "values": "as above"}, {"step": "Nb(Cp)* → Nb(cyclo[CCHCHCHCH])* + H*", "values": "as above"}, {"step": "cyclo[CCHCHCHCH]* → cyclo[CCCHCHCH]* + H*", "rev-vdW-DF2": [-0.41, 1.01, 4.5, 6.0, 7.1], "r²SCAN+rVV10": [-0.51, 1.19, 2.6, 4.5, 5.8], "optB88-vdW": [-0.38, 1.08, 3.8, 5.5, 6.6], "RPBE": [-0.28, 1.09, 3.7, 5.3, 6.6], "bonds_at_the_saddle": "C–H 1.56 Å", "log10_prefactor": 15.0}, {"step": "cyclo[CCCHCHCH]* → CHCHCHCC*", "rev-vdW-DF2": [-0.07, 1.82, -4.8, -1.5, 0.8], "r²SCAN+rVV10": [0.08, 2.07, -7.4, -3.7, -1.0], "optB88-vdW": [-0.06, 1.74, -3.9, -0.8, 1.4], "RPBE": [0.18, 1.68, -3.2, -0.2, 1.9], "bonds_at_the_saddle": "C–C 2.32 Å", "log10_prefactor": 14.5}, {"step": "2 H* → H2*", "times": "3", "values": "as above"}, {"step": "H2* → H2(g)", "times": "3", "values": "as above"}]}, "by_thermodynamics": {"about": "Each reactant's most favourable overall reaction by itself or with the film, whatever its rate, among the calculated solids and this network's gases, by rev-vdW-DF2's free energy at 300 °C.", "NbH3Cp2": {"reaction": "3 NbSi2(s) + NbH3Cp2(g) → 4 NbC(s) + 6 SiC(s) + 13/2 H2(g)", "electronic energy, and free energy at 200, 300 and 400 °C with each gas at 1 bar, in eV": {"rev-vdW-DF2": [-4.3, -8.29, -8.86, -9.45], "r²SCAN+rVV10": [-4.55, -8.54, -9.11, -9.7], "optB88-vdW": [-5.25, -9.25, -9.82, -10.4], "RPBE": [-0.96, -4.95, -5.52, -6.11]}, "agreement": "The functionals agree on the sign at 300 °C, where they differ by up to 4.30 eV, or 52% of its mean size."}, "Si2Cl6": {"reaction": "Si2Cl6(g) → 1/2 Si(s) + 3/2 SiCl4(g)", "electronic energy, and free energy at 200, 300 and 400 °C with each gas at 1 bar, in eV": {"rev-vdW-DF2": [-0.11, -0.37, -0.41, -0.46], "r²SCAN+rVV10": [-0.16, -0.42, -0.46, -0.51], "optB88-vdW": [-0.07, -0.33, -0.38, -0.42], "RPBE": [-0.11, -0.38, -0.42, -0.47]}, "agreement": "The functionals agree on the sign at 300 °C, where they differ by up to 0.08 eV, or 19% of its mean size."}, "H2": "none"}, "decomposition_in_the_gas": {"method": "Single points in Gaussian bases in our DFT code, on PBE0-D3(BJ) structures, for the single steps that a search with the learned potential OrbMol-v2 found likeliest. Saddles have transition-state theory's rates, and bonds that break without one a ceiling, from rejoining at every collision. The rates are for 10 Pa of the vapour in 100 Pa of N2, and are forward ones alone, so less is lost where the products rejoin. Surfaces, chains and routes of several steps aren't counted, and can be far faster. Against 5 measured rates of silanes' and aluminium alkyls' eliminations at high pressure, the rates were off by a mean factor of 18.1 in ωB97M-V, 19.8 in PBE0-D3(BJ) and 86.0 in r²SCAN-D4. As free-energy barriers, in ωB97M-V, 8 differences between them of over 0.2 eV (0.68 on average) were 29% off, and 100% had the right sign. So ωB97M-V missed our pass mark (tenfold, with differences under 50% off and 85% right in sign). No transition metal's rate was checked, nor the slowing at low pressure. These rates aren't in the simulation.", "NbH3Cp2": {"fastest_at_400_°C": "NbH3Cp2 → NbHCp2 + H2", "doubts": ["Some of these results are doubtful; see the notes after them."], "log10 of a ceiling on the calculated channels' forward rate per second at 200, 300 and 400 °C": {"ωB97M-V": [6.1, 6.6, 6.7], "PBE0-D3(BJ)": [5.9, 6.5, 6.7], "r²SCAN-D4": [5.9, 6.5, 6.7], "ωB97M(2)": [5.7, 6.4, 6.7], "CCSD(T)": [5.7, 6.4, 6.7]}, "notes_on_the_results": {"doubts": ["The fastest channel, NbH3Cp2 → NbHCp2 + H2, needs a change of spin, so its real rate may be lower by many powers of ten."]}}, "Si2Cl6": {"fastest_at_400_°C": "Si2Cl6 → SiCl4 + SiCl2", "log10 of the calculated channels' forward rate per second at 200, 300 and 400 °C": {"ωB97M-V": [-7.2, -3.5, -1.0], "PBE0-D3(BJ)": [-7.7, -3.9, -1.3], "r²SCAN-D4": [-7.7, -4.0, -1.3], "ωB97M(2)": [-8.3, -4.4, -1.7], "CCSD(T)": [-8.8, -4.8, -2.1]}}, "H2": {"fastest_at_400_°C": "H2 → 2 H", "log10 of a ceiling on the calculated channels' forward rate per second at 200, 300 and 400 °C": {"ωB97M-V": [-39.8, -31.6, -25.8], "PBE0-D3(BJ)": [-38.0, -30.1, -24.5], "r²SCAN-D4": [-39.4, -31.3, -25.6], "ωB97M(2)": [-39.8, -31.6, -25.8], "CCSD(T)": [-40.2, -31.9, -26.1]}}}}, "simulated_growth": {"about": "Simulated every 25 °C. Growth is the metal's atoms a nm² in the last cycle, and counts from 0.15. It's unlimited, as in chemical vapour deposition, if it's over 30 or if a dose of the precursor by itself still deposits over a quarter as much after 200 to 1,900 s of it, on the shared steps, which lack any traps or routes that this cycle's add. That deposit may then still be changing, by tenfold or more. What one reactant deposits otherwise is named at about that share, and etching is a net loss of the metal. Such rates assume an endless supply of gas. Self-limited growth needn't be saturated, since the cycle may clear the residues that stop a reactant by itself. A window is where growth is self-limited, the metal's share of the deposit is within 9 at.% of the film's, the precursor doesn't go on depositing with its residues, and no foreign solid is named. One is named only if it's favoured at the end of every dose (in unlimited growth, of the precursor's), among the elements and the incomplete set of compounds, nearly all binary, that were calculated. The face also has to hold over one atom a nm² of each of its foreign elements, even if only in whole ligands, so a solid may be favoured within a window too. Of several, the one that gains most for each of its atoms is named, though another may be more stable. Wherever growth passed those tests as self-limited, up to five cycles were also run with the precursor's dose 100 times as long, and likewise with that of any co-reactant with Al or Zn. The precursor's part of a deposit is its metal, and that co-reactant's is all the rest. Unless that part was then under 4.5 atoms a nm², or under 7.5 times the usual growth, whole runs followed with the dose 10 and 100 times as long, and one that swings gives its mean. A rise from one length to the next is steep if each usual dose's length adds over 0.15 atoms a nm², and over a quarter of the usual growth. Growth doesn't count as self-limited where that part passes 45 atoms a nm² (80 for the precursor on a metal, with a co-reactant of Si or B, or with one of Al or Zn where the precursor alone deposits under 0.15) with or after a steep rise, even if it then levels off. Where the hundredfold dose gave under 45, but over 13.5 and over 22.5 times the usual growth, a dose 1,000 times as long was run too, which counts only if its own rise is steep. All those runs start from the clean face, which a longer dose can poison sooner, so a rise can be missed. The amounts are given up to 400 °C, and not for the further runs. All four functionals put every checked deposition from a halide, a carbonyl or RuO4 too far uphill, by about half of its enthalpy's mean size, so a lack of growth, or etching, may be false even where they agree.", "doubt": "The precursor's carbon has no sink in the model's main runs, so any that stays shuts the face, and limits the growth by assumption. A lack of deposition by the precursor alone, or a window's upper end, is therefore no sign that it's stable. In the other limit, if its carbon can also become graphite with no barrier, which may be too easy, the precursor alone first goes on depositing at 625 °C in rev-vdW-DF2. Only bare C atoms and chains become graphite, so any other fragments can jam the face, and delay that by over 100 K. Near or below the simulated amounts of Nb(Cp)* and Si*, DFT's layers rebuild the face or react, so their saturation is unsure, and a real face may go on reacting.", "rev-vdW-DF2": {"outcomes": {"50 to 125 °C": "no growth of NbSi2", "150 to 175 °C": "no growth of NbSi2, with solid Nb6C5 favoured", "200 to 225 °C": "no growth of NbSi2, with solid NbC favoured", "250 to 325 °C": "no growth of NbSi2, with solid SiC favoured", "350 to 500 °C": "no growth of NbSi2, with solid C favoured", "525 to 600 °C": "no growth of NbSi2, with solid NbC favoured", "625 to 650 °C": "etching, with solid NbC favoured"}, "°C": [100, 150, 200, 250, 300, 350, 400], "Nb in a cycle": [0, 0, 0, 0, 0, 0, 0], "Si in a cycle": [0, 0, 0, 0, 0, 0, 0], "Nb from the precursor alone, with no sink for its carbon": [0, 0, 0, 0, 0, 0, 0], "Nb from the precursor alone, if its residues can form solids, and its carbon graphite, with no barrier": [0, 0, 0, 0, 0, 0, 0], "C left in broken ligands by its first dose": [13, 13, 13, 16, 20, 20, 18], "at_400_°C_where_the_cycles_give_no_growth": {"left_on_each_nm2": {"Si*": 6.5, "Nb(cyclo[CCHCHCHCH])*": 3.3, "CCC*": 0.76}, "most_limiting_step": "The face is still slowly filling with C, of which the doses remove less than they bring."}}, "r²SCAN+rVV10": {"outcomes": {"50 to 175 °C": "no growth of NbSi2", "200 °C": "no growth of NbSi2, with solid Nb6C5 favoured", "225 to 275 °C": "no growth of NbSi2, with solid NbC favoured", "300 to 575 °C": "no growth of NbSi2, with solid SiC favoured", "600 °C": "no growth of NbSi2, with solid NbC favoured", "625 to 650 °C": "self-limited growth, off the film's composition, with solid NbC favoured"}, "°C": [100, 150, 200, 250, 300, 350, 400], "Nb in a cycle": [0, 0, 0, 0, 0, 0, 0], "Si in a cycle": [0, 0, 0, 0, 0, 0, 0], "Nb from the precursor alone, with no sink for its carbon": [0, 0, 0, 0, 0, 0, 0], "Nb from the precursor alone, if its residues can form solids, and its carbon graphite, with no barrier": [0, 0, 0, 0, 0, 0, 0], "C left in broken ligands by its first dose": [14, 13, 13, 13, 18, 23, 21], "at_400_°C_where_the_cycles_give_no_growth": {"left_on_each_nm2": {"Si*": 5.2, "Nb(cyclo[CCHCHCHCH])*": 3.8, "cyclo[CH(Si)CHCHCHCH]*": 0.26, "Nb(Cp)*": 0.054}, "most_limiting_step": "Nb(cyclo[CCHCHCHCH])* → Nb* + cyclo[CCHCHCHCH]*, in the dose and purge of Si2Cl6. Its barrier on the bare face is 2.89 eV. Made ten times faster both ways, it raises the growth a few cycles later from 7.5e-07 to 7.4e-06, the most of 46 tried that pile up no residue. Over the last 20 of 200 more cycles the mean growth is 7.5e-06 with that haste, and 7.5e-07 without. It makes a bare adatom, which real growth may not need."}}, "optB88-vdW": {"outcomes": {"50 to 100 °C": "no growth of NbSi2", "125 °C": "no growth of NbSi2, with solid Nb6C5 favoured", "150 °C": "no growth of NbSi2, with solid NbC favoured", "175 to 350 °C": "no growth of NbSi2, with solid SiC favoured", "375 to 425 °C": "no growth of NbSi2, with solid C favoured", "450 to 475 °C": "no growth of NbSi2, with solid NbC favoured", "500 to 575 °C": "etching, with solid NbC favoured", "600 to 625 °C": "etching, with solid NbC favoured; a dose converts or removes nearly all of the main solid within reach, so the amounts may depend on that assumed depth", "650 °C": "etching, with solid C favoured; a dose converts or removes nearly all of the main solid within reach, so the amounts may depend on that assumed depth"}, "°C": [100, 150, 200, 250, 300, 350, 400], "Nb in a cycle": [0, 0, 0, 0, 0, 0, 0], "Si in a cycle": [0, 0, 0, 0, 0, 0, 0], "Nb from the precursor alone, with no sink for its carbon": [0, 0, 0, 0, 0, 0, 0], "Nb from the precursor alone, if its residues can form solids, and its carbon graphite, with no barrier": [0, 0, 0, 0, 0, 0, 0], "C left in broken ligands by its first dose": [13, 12, 11, 10, 14, 17, 16], "at_400_°C_where_the_cycles_give_no_growth": {"left_on_each_nm2": {"Si*": 5.9, "Nb(cyclo[CCHCHCHCH])*": 2.3, "CCC*": 2.0}, "most_limiting_step": "The face is still slowly filling with C, of which the doses remove less than they bring."}}, "RPBE": {"outcomes": {"50 to 650 °C": "no growth of NbSi2"}, "°C": [100, 150, 200, 250, 300, 350, 400], "Nb in a cycle": [0, 0, 0, 0, 0, 0, 0], "Si in a cycle": [0, 0, 0, 0, 0, 0, 0], "Nb from the precursor alone, with no sink for its carbon": [0, 0, 0, 0, 0, 0, 0], "Nb from the precursor alone, if its residues can form solids, and its carbon graphite, with no barrier": [0, 0, 0, 0, 0, 0, 0], "C left in broken ligands by its first dose": [0, 0, 0, 0, 0, 0, 0], "at_400_°C_where_the_cycles_give_no_growth": {"left_on_each_nm2": {"Si*": 2.0}}}, "rev-vdW-DF2, if every adsorbate crowds every other": {"50 to 125 °C": "no growth of NbSi2", "150 °C": "no growth of NbSi2, with solid Nb6C5 favoured", "175 to 275 °C": "no growth of NbSi2, with solid NbC favoured", "300 to 575 °C": "no growth of NbSi2, with solid C favoured", "600 °C": "no growth of NbSi2, with solid NbC favoured", "625 to 650 °C": "self-limited growth, off the film's composition, with solid Nb6C5 favoured"}, "rev-vdW-DF2, if a metal atom can join or leave the film with one halogen, as at a kink": {"50 to 125 °C": "no growth of NbSi2", "150 to 175 °C": "no growth of NbSi2, with solid Nb6C5 favoured", "200 to 225 °C": "no growth of NbSi2, with solid NbC favoured", "250 to 325 °C": "no growth of NbSi2, with solid SiC favoured", "350 to 500 °C": "no growth of NbSi2, with solid C favoured", "525 to 600 °C": "no growth of NbSi2, with solid NbC favoured", "625 to 650 °C": "etching, with solid NbC favoured"}}, "one_simulated_cycle": {"about": "Cycle 100 of rev-vdW-DF2's simulation at 400 °C, on each nm². Only the largest amounts are given.", "doses": [{"dose": "NbH3Cp2", "gases_given_off_less_taken_up": {"H2(g)": 0.02, "NbH3Cp2(g)": -0.0068}, "left_after_its_purge": {"Si*": 6.5, "Nb(cyclo[CCHCHCHCH])*": 3.3, "CCC*": 0.77}, "change_in_solids": {}}, {"dose": "Si2Cl6", "gases_given_off_less_taken_up": {}, "left_after_its_purge": {"Si*": 6.5, "Nb(cyclo[CCHCHCHCH])*": 3.3, "CCC*": 0.77}, "change_in_solids": {}}, {"dose": "H2", "gases_given_off_less_taken_up": {"H2(g)": -0.046, "HCl(g)": 0.02, "CH3CCH(g)": 0.013}, "left_after_its_purge": {"Si*": 6.5, "Nb(cyclo[CCHCHCHCH])*": 3.3, "CCC*": 0.76}, "change_in_solids": {}}], "atoms_still_piling_up_in_each_cycle": {"H": 0.026, "Nb": 0.0068, "C": 0.0063}}, "simulated_window_up_to_400_°C": {"rev-vdW-DF2": "none", "r²SCAN+rVV10": "none", "optB88-vdW": "none", "RPBE": "none", "agreement": "No functional has one.", "rev-vdW-DF2, if every adsorbate crowds every other": "none", "rev-vdW-DF2, if a metal atom can join or leave the film with one halogen, as at a kink": "none"}}